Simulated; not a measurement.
{"formula": "GaTaO4", "space_group": "C2/m", "property": "effective masses", "method": {"name": "r²SCAN without spin–orbit coupling or phonons, as the bare bands' conductivity masses, averaged over each edge's carriers at 300 K", "program": "The DFT code and BoltzTraP2 26.3.1", "known_error": "We have no test on bands as narrow as its holes', whose masses depend strongly on the functional, and whose real carriers often hop as small polarons, while in our tests the electrons' masses of 12 semiconductors were 8% off HSE06's."}, "notes": ["A carrier's mass is the harmonic mean over directions.", "The distance to the next band is the least at one k-point, among the states within 0.1 eV of the edge.", "Coordinates of k are in the reciprocal axes of the conventional cell.", "The remaining notes are on the crystal's structure and ground state.", "In a wide-gap oxide of Ti, V, Nb, Ta, Mo or W, the gap in r²SCAN is typically 0 to 15% below the measured edge of absorption, by our tests."], "caution": "The crystal's structure or ground state is in some doubt; see the notes after the results.", "values": {"electron_mass_mₑ": 1.7, "electron_masses_by_direction_mₑ": {"at 13° from a": 1.2, "along b": 1.3, "at 13° from the normal to the ab plane": 6.3}, "electron_density_of_states_mass_mₑ": 2.0, "effective_density_of_conduction_states_at_300_K_per_cm3": 7.2e+19, "conduction_bottom_at": "zone-boundary point k = (0, 0, 0.5)", "distance_to_the_next_conduction_band_eV": 0.18, "hole_mass_mₑ": 11, "hole_masses_by_direction_mₑ": {"at 2° from a": 8.2, "along b": 12, "at 2° from the normal to the ab plane": 18}, "hole_density_of_states_mass_mₑ": 18, "effective_density_of_valence_states_at_300_K_per_cm3": 1.9e+21, "valence_top_at": "near k = (1.03, 0.16, −0.45)", "distance_to_the_next_valence_band_eV": 0.02}, "structure": {"cell": {"a": 12.487, "b": 3.753, "c": 6.683, "beta": 106.94}, "sites": [["Ga", "4i", 0.0938, 0, 0.1951], ["Ta", "4i", 0.1911, 0, 0.769], ["O", "4i", 0.0647, 0, 0.8818], ["O", "4i", 0.1259, 0, 0.4925], ["O", "4i", 0.2722, 0, 0.1543], ["O", "4i", 0.3556, 0, 0.7932]], "relaxed_in": "r²SCAN", "starting_structure": "a calculated one from the Alexandria database"}, "ground_state": {"method": "r²SCAN", "program": "dft", "energy_above_hull_meV_per_atom": 58, "magnetic_order": "none"}, "notes_on_the_results": {"notes": ["The remaining notes are on the crystal's structure and ground state.", "The crystal lies 58 meV per atom above another structure of this formula, one built by analogy with a form of InTaO₄, in space group P2/c."]}, "run_times": {"this_property": ["r²SCAN single point with band energies, 5 runs (12 atoms, 72 k-points): from 6 s (bands at 109 k-points) to 12 s (bands at 320 k-points) on 16 vCPUs (AMD EPYC), summing to 46 s.", "r²SCAN single point with band energies (12 atoms, 72 k-points, bands at 1 k-point): 8 s on 4 vCPUs (AMD EPYC).", "BoltzTraP2, band interpolation and Boltzmann transport (12 atoms, 6 bands, 523 irreducible k-points): 9 s on 4 vCPUs (AMD EPYC).", "Together these used 13 vCPU-minutes."]}}